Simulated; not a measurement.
{"formula": "Mn4Co8Al3Ge", "space_group": "R-3m", "property": "magnetic ground state among collinear orders", "method": {"name": "r²SCAN", "program": "dft", "known_error": "On metals of V to Ni other than oxides and halides in our tests, it told rightly whether a magnet has a net moment or is an antiferromagnet in 82 of 96, made strong magnets' net moments 14% too large on average, and gave moments to 13 of 22 that have no magnetic order. Its competing phases and elements may have used any of our builds. Put on one zero, their energies agreed within 0.13 meV per atom in nine of ten, but about one magnetic run in fifty ended in another state."}, "notes": ["The moments are spins alone, and a site's is that within a sphere whose radius is about 0.4 of its atom's shortest bond.", "A label such as Mn1 counts that element's sites, in the structure's order.", "The polarisation is averaged over about 0.1 eV.", "Moments that are too large can reverse the polarisation's sign, as they do in iron.", "r²SCAN puts the magnetic metals Cr, Fe and Co too low in energy beside many of their compounds, so one that has been made can seem unstable, most of all where that element is among its competing phases.", "In our tests r²SCAN made most magnetic metals' net moments too large, a few by over half. A weak moment can be several times too large, and even a large one may not be real."], "caution": "Some of these results are doubtful; see the notes after them.", "values": {"magnetic_order": "ferromagnetic", "kind_of_order_is_decided_in_this_method": false, "net_moment_μB_per_formula_unit": 17.33, "magnetisation_T": 1.11, "site_moments_μB": {"Mn1": 2.96, "Mn2": 2.88, "Co1": 0.92, "Co2": 0.83, "Co3": 0.88, "Co4": 0.96, "Al1": -0.1, "Al2": -0.1, "Ge": -0.05}, "spin_polarisation_at_fermi_level_percent": 60, "list_of_orders": [{"order": "parallel spins", "energy_meV_per_magnetic_atom": 0}, {"order": "spins opposed in none of the Co1–Mn1 pairs at 2.42 Å, 1/4 of the Co3–Mn2 pairs at 2.45 Å and none of the Co2–Mn1 pairs at 2.47 Å", "energy_meV_per_magnetic_atom": 10.4}, {"order": "spins opposed in none of the Co1–Mn1 pairs at 2.42 Å, none of the Co3–Mn2 pairs at 2.45 Å and 1/4 of the Co2–Mn1 pairs at 2.47 Å", "energy_meV_per_magnetic_atom": 16.5}, {"order": "spins opposed in all of the Co1–Mn1 pairs at 2.42 Å, none of the Co3–Mn2 pairs at 2.45 Å and none of the Co2–Mn1 pairs at 2.47 Å", "energy_meV_per_magnetic_atom": 39}]}, "structure": {"cell": {"a": 4.007, "c": 39.257}, "sites": [["Mn", "6c", 0, 0, 0.1242], ["Mn", "6c", 0, 0, 0.375], ["Co", "6c", 0, 0, 0.0625], ["Co", "6c", 0, 0, 0.1871], ["Co", "6c", 0, 0, 0.3125], ["Co", "6c", 0, 0, 0.438], ["Al", "3a", 0, 0, 0], ["Al", "6c", 0, 0, 0.2502], ["Ge", "3b", 0, 0, 0.5]], "relaxed_in": "r²SCAN", "starting_structure": "a guess, made by putting other elements into another crystal's structure, and relaxing or resizing it with learned potentials"}, "ground_state": {"method": "r²SCAN", "program": "dft", "energy_above_hull_meV_per_atom": 3}, "notes_on_the_results": {"notes": ["By their coarse meshes of k-points, the list's energies can be several meV off.", "The magnetic order is undecided, since the lowest states are too close to rank with confidence. One of them has opposed spins and no net moment, and the values are for another.", "This is the lowest state found from 48 collinear starts. The list's distances and energies, per Mn or Co atom, are from rougher runs with fewer k-points, on the structure relaxed from parallel spins. With the two compared states relaxed and with the full k-points, the best other state lies 3.4 meV per Mn or Co atom higher. The best other state turns over less often than the simplest orders do, as with two layers up and two down, or unevenly, as with one spin in four. Against parallel spins, the lowest of the simplest lies at +24 meV per Mn or Co atom with the full k-points. The list leaves out further states, from +25 up.", "It isn't a half-metal: the minority spin has a gap of 1.37 eV, but the Fermi level lies 0.22 eV below it."]}}